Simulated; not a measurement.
{"fragment": "Al(N(CH3)2)2Cp", "formula": "AlC9H17N2", "abbreviations": {"Cp": "cyclopentadienyl, C5H5"}, "face": "Al₃Ti(110)", "about": "Part of a network of reactions for the thermal atomic layer deposition of Al3Ti on itself. The slab was cut from the crystal at rev-vdW-DF2's lattice (a = 3.833, c = 8.610 Å), and is 8.1 Å thick, with its lowest 57% of atoms held and Al outermost. In rev-vdW-DF2 it had the lowest surface energy of 23 endings of 9 low-index faces that aren't polar, each in its smallest cell, at chemical potentials midway between those of the film's equilibria with its two neighbouring solids. In rev-vdW-DF2's tests of this slab with Cl, CO and an adatom, a finer k-mesh than the energies' moved an energy of adsorption by up to 0.03 eV (1.9%), a wider cell (where the site was the same) by 0.007 eV (0.5%), and more held layers by 0.07 eV (4.5%), where the percentages are of those energies' mean size.", "method": "Plane-wave PAW DFT. rev-vdW-DF2 made the structures and vibrations, from starts that learned potentials proposed, and r²SCAN+rVV10, optB88-vdW and RPBE are single points on those structures. optB88-vdW is close kin to rev-vdW-DF2, so their agreement shows little, and RPBE has no dispersion, so it binds large fragments too weakly. A star marks what is adsorbed. Each fragment is alone in its cell on a clean face, where a film that grows is crowded and rough. Energies are electronic, with no zero-point energy unless they say so. The slab is Al88Ti24, with its lowest 64 atoms held, in a cell of 1.87 nm² by 27.5 Å, with a dipole correction. Its k-mesh is 2×2 shifted for structures and 2×2 shifted for energies, which are extrapolated from a Gaussian smearing of 0.2 eV. Each energy had a search for lower electronic states. rev-vdW-DF2's also tested for a magnet, and the other methods have spin only where it found one. Free molecules and solids were relaxed in rev-vdW-DF2 too, in cells and meshes of their own, and each method has one cutoff for them and the slab. Atoms count as bonded within 1.22 times the sum of their covalent radii plus 0.1 Å, and hollows of different stacking aren't told apart. Wavenumbers are with the slab held still, so by the reduced mass the stretch of a bond to one of its atoms is too low, by up to about half where that atom is much the lighter.", "search": "The learned potential PET-MAD relaxed 112 starts, which were made by docking it at random sites. It then tried 96 changes to the lowest. Another learned potential relaxed 144 more starts. DFT relaxed 4 of the proposed structures.", "known_errors": ["Against 9 binding energies of H, O and small molecules on Ru, Rh and Ir, derived from measurements, the mean absolute error was 0.33 eV (29% of the mean size) in rev-vdW-DF2, 0.49 (43%) in r²SCAN+rVV10, 0.33 (29%) in optB88-vdW and 0.29 (25%) in RPBE. In rev-vdW-DF2, all of them were too strong. RPBE's error is mostly that of NH₃ and two alkanes, which it binds too weakly or not at all. In rev-vdW-DF2, 7 differences between them of over 0.2 eV (0.61 on average) were 25% off, and 100% had the right sign. So rev-vdW-DF2 missed our pass mark (0.2 eV and 25%, with differences under 50% off and 85% right in sign). Trends between faces are barely tested. No measured case had a halogen, a precursor or a large ligand, or was on Mo or a compound.", "In all 26 whole reactions that were checked against tabulated enthalpies (of metal halides, carbonyls and RuO₄), all four methods put the way from the gaseous precursor to the film too far uphill, by a mean 1.6 to 1.9 eV a molecule (47% to 57% of the mean size). Their spread doesn't show this error, and how it's shared among the steps is unknown.", "A random 75 early fragments were searched again, about three times as hard and from another seed. In rev-vdW-DF2 that found a state over 0.1 eV lower (3% of a mean formation energy) in 6 of them, by at most 0.8 eV. The larger ones among them had had about 50 to 65 starts on PET-MAD, where later ones have 112."], "first_starts_that_became_something_else_on_PET-MAD": {"Al(cyclo[CH(CH)CHCHCH])(N(CH3)2)2*": 1, "Al(N(CH3)2)2* + (Cp)*": 1}, "adsorption_energy_eV": {"reaction": "Al(N(CH3)2)2Cp(g) → Al(N(CH3)2)2(Cp)*", "rev-vdW-DF2": -2.73, "r²SCAN+rVV10": -2.84, "optB88-vdW": -2.73, "RPBE": -0.74, "range": "2.10 eV, 93% of their mean size (0.11 eV without RPBE)", "signs": "agree"}, "formation_energy_eV": {"reaction": "Al(solid) + 9 CH4(g) + 2 NH3(g) → Al(N(CH3)2)2(Cp)* + 12.5 H2(g)", "rev-vdW-DF2": 6.5, "r²SCAN+rVV10": 7.61, "optB88-vdW": 6.19, "RPBE": 10.23, "range": "4.04 eV, 53% of their mean size (1.42 eV without RPBE)", "signs": "agree"}, "desorption": {"about": "Whole, by detailed balance with an ideal gas, assuming that every collision sticks with no barrier, on 15 sites a nm². It may react sooner. The adsorbate's atoms vibrate harmonically on a rigid slab, with imaginary modes and those under 50 cm⁻¹ raised to that, which understates the entropy of what is loosely bound.", "°C": [200, 300, 400], "rev-vdW-DF2_zero_point_change_on_adsorbing_eV": 0.07, "free_energy_of_adsorption_at_10_Pa_eV": {"rev-vdW-DF2": [-1.03, -0.69, -0.35], "r²SCAN+rVV10": [-1.14, -0.8, -0.46], "optB88-vdW": [-1.03, -0.69, -0.35]}, "log10_rate_constant_per_s": {"rev-vdW-DF2": [-7.2, -2.3, 1.1], "r²SCAN+rVV10": [-8.4, -3.3, 0.3], "optB88-vdW": [-7.2, -2.3, 1.1], "range": [1.2, 1.0, 0.8]}, "unbound_at_this_structure_or_too_weakly_bound_for_a_rate_in": ["RPBE"]}, "in_rev-vdW-DF2": {"bonded": "Al to 2 Al and 1 Ti; N to 1 Al (×2)", "bonds_to_the_slab_Å": {"Al1–Al(s)": [2.72, 2.72], "Al1–Ti(s)": [2.87], "N6–Al(s)": [2.04], "N15–Al(s)": [2.04]}, "own_bonds_Å": {"Al1–N6": 2.01, "C2–N6": 1.48, "N6–C7": 1.47, "Al1–N15": 2.01, "C11–N15": 1.48, "N15–C16": 1.47, "Al1–C20": 2.19, "C20–C22": 1.45, "C22–C24": 1.39, "C24–C26": 1.44, "C20–C28": 1.45, "C26–C28": 1.39}, "bader_charge_e": -1.18, "bader_charges_e": {"Al1": 1.4, "C2": 0.3, "N6": -1.49, "C7": 0.29, "C11": 0.3, "N15": -1.49, "C16": 0.29, "C20": -0.44, "C22": -0.09, "C24": -0.17, "C26": -0.16, "C28": -0.09}, "work_function_eV": {"clean": 4.31, "with_it": 3.65}, "d_band_centre_of_the_bonded_atoms_when_clean_eV": 1.23, "largest_move_of_a_slab_atom_Å": 0.17, "wavenumbers_cm-1": "58 70 77 82 110 112 141 160 173 182 189 194 203 209 235 236 244 301 330 350 370 378 390 413 431 515 542 574 593 731 741 768 818 822 865 880 889 895 977 983 1016 1022 1044 1064 1067 1073 1089 1097 1106 1126 1129 1196 1199 1235 1308 1377 1380 1385 1403 1405 1413 1415 1419 1425 1430 1439 1449 1456 1458 1471 2848 2850 2896 2902 2908 2910 2946 2951 2993 2994 3026 3036 3062 3106 3117 3158 3160", "poses_and_their_eV_above_it_on_the_structures_mesh": [["Al to 2 Al and 1 Ti; N to 1 Al (×2)", 0.0], ["Al to 3 Al and 1 Ti; N to 1 Al (×2)", 0.25], ["Al to 4 Al and 1 Ti; N to 1 Al (×2)", 0.31]], "structure_Å": "Al1 0.00 0.00 1.66; C2 -0.26 -2.86 2.94; H3 -1.25 -3.07 2.53; H4 -0.36 -2.50 3.98; H5 0.29 -3.82 2.96; N6 0.48 -1.90 2.09; C7 1.90 -2.01 2.49; H8 2.54 -1.38 1.86; H9 2.03 -1.74 3.55; H10 2.26 -3.06 2.38; C11 -2.72 -0.93 2.93; H12 -2.70 -1.94 2.51; H13 -3.79 -0.63 2.94; H14 -2.35 -0.96 3.97; N15 -1.96 0.02 2.09; C16 -2.41 1.37 2.50; H17 -3.50 1.47 2.39; H18 -1.94 2.15 1.87; H19 -2.16 1.56 3.56; C20 0.92 1.18 3.26; H21 0.45 0.59 4.06; C22 0.53 2.55 2.99; H23 -0.44 2.99 3.18; C24 1.63 3.23 2.47; H25 1.66 4.29 2.21; C26 2.76 2.34 2.48; H27 3.78 2.61 2.21; C28 2.35 1.12 3.00; H29 3.00 0.28 3.20; Ti(s) 0.29 0.36 -1.18; Al(s) -2.20 -0.40 0.11; Al(s) 0.12 -2.24 0.11"}, "run_times": ["a search for a fragment's poses with the learned potential PET-MAD (141 atoms): 2,171 s on 16 vCPUs (Intel Xeon).", "relaxations with a learned potential, and not DFT (141 atoms): 19 s on one shared H100.", "rev-vdW-DF2 relaxation of a slab, 5 runs (112 to 141 atoms): 39 to 1,238 s each on 16 vCPUs (AMD EPYC, Intel Xeon).", "rev-vdW-DF2 single point on a slab, with a search for lower electronic states, 3 runs (112 to 141 atoms): 21 to 223 s each on 16 vCPUs (AMD EPYC).", "r²SCAN+rVV10 single point on a slab, with a search for lower electronic states, 2 runs (112 to 141 atoms): 110 to 121 s each on 16 vCPUs (AMD EPYC).", "optB88-vdW single point on a slab, with a search for lower electronic states, 2 runs (112 to 141 atoms): 41 to 73 s each on 16 vCPUs (AMD EPYC, Intel Xeon).", "RPBE single point on a slab, with a search for lower electronic states, 2 runs (112 to 141 atoms): 27 to 35 s each on 16 vCPUs (AMD EPYC, Intel Xeon).", "rev-vdW-DF2 force constants of an adsorbate by finite differences in the DFT code, 5 runs (141 atoms): 933 to 2,534 s each on 16 vCPUs (AMD EPYC, Intel Xeon)."]}